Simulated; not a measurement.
{"formula": "Y3ZnAl3Si2", "space_group": "P-62m", "property": "optical response and colour of a metal", "method": {"name": "r²SCAN", "program": "dft", "known_error": "In our tests on 21 metals, its reflectance near 633 nm missed the measured one by 4 percentage points in the median, but by 19 to 28 in copper, TiN and AuAl₂, and in an earlier test by 38 in VN."}, "notes": ["The spectrum is that of independent particles, without local fields or spin–orbit coupling. The free electrons' damping isn't calculated, but taken as 0.1 eV. The transitions between bands are smeared by 0.1 eV, and their lifetimes, which would smooth peaks and dips, are left out.", "A reflectance is a flat surface's at normal incidence, and the colour is that of its mirror reflection in daylight. They and ε are means over polarisations. The film is free-standing and has that mean ε, and the sunlight is AM1.5G. The sphere is far smaller than the wavelength, and a value for a range is a mean over photon energy.", "The lowest plasmon is taken as the first energy at which ε₁ rises through zero with an ε₂ under 2, or under 5 if that zero is sharp. The strongest peak of energy loss can lie far higher. Over 8 eV ε₁ often grazes zero, so the plasmon can be many eV wide, and another zero could have counted. Its energy hasn't been tested against measurement."], "structure": {"cell": {"a": 6.987, "c": 4.159}, "sites": [["Y", "3f", 0.4037, 0, 0], ["Zn", "1a", 0, 0, 0], ["Al", "3g", 0.7561, 0, 0.5], ["Si", "2d", "1/3", "2/3", 0.5]], "relaxed_in": "r²SCAN", "starting_structure": "a calculated one from the Alexandria database"}, "values": {"unscreened_plasma_energy_of_free_electrons_eV": 3.03, "least_unscreened_plasma_energy_over_polarisations_eV": 2.7, "polarisation_of_plasmon_and_onset": "across c", "lowest_plasmon_eV": 14.87, "interband_onset_eV": null, "reflectance_percent": {"450 nm": 57, "550 nm": 55, "633 nm": 57, "650 nm": 57}, "permittivity_at_633_nm": {"ε1": 6.6, "ε2": 29}, "interband_ε2": {"0.5 eV": 28, "0.75 eV": 24, "1 eV": 28, "1.25 eV": 26, "1.5 eV": 29, "2 eV": 29, "3 eV": 18, "5 eV": 6.9}, "colour_CIELAB": {"L*": 80, "a*": 0, "b*": -1, "C*": 1}, "sunlight_absorbed_by_an_opaque_piece_percent": 44, "daylight_through_a_10_nm_film_percent": 15, "width_of_hyperbolic_range_eV": 0.0, "absorption_of_a_small_sphere_in_water_um2_per_um3": {"400 to 700 nm": 11, "700 to 1350 nm": 3.4}, "mean_interband_ε2_from_800_to_2500_nm": 26}, "ground_state": {"method": "r²SCAN", "program": "dft", "energy_above_hull_meV_per_atom": 18, "magnetic_order": "none"}, "notes_on_the_results": {"notes": ["The free electrons' plasma energy is 3.03 eV (3.2 across c and 2.7 along c). The plasmon is given for light polarised across c, where the crystal conducts best. That polarisation's ε₁ first rises through zero at 0.57 eV, but with an ε₂ of 23 that is too damped to count as a plasmon. The lowest zero that is sharp, or has little loss, is the plasmon at 14.87 eV.", "Up to 8 eV, the mean ε₂ of the transitions between bands has a local peak of 34 at 1.7 eV. For light polarised across c, the ε₂ of the transitions between bands is already over 1 at 0.3 eV, the lowest energy that is looked at, so no onset is given. A clear window, in which it stays under 1 just above the plasmon, is looked for only where the plasmon lies under 5 eV.", "At 633 nm, by axis, ε is 10 + 34i across c and −1.3 + 18i along c. Depending on the polarisation, it reflects 59% across c and 53% along c, a contrast of 6 points.", "The absorption of a small sphere of it in water has no strong, clear peak between 0.5 and 5 eV, but rises to 70 μm² per μm³ by 5 eV. The sphere's plasmon needs ε₁ near −3.5 and a small ε₂.", "From 2.82 eV to 3.71 eV, ε₁ is negative for one polarisation and positive for another, and that is the widest of several such stretches. But to count as hyperbolic it has to be larger in size than ε₂ in both, and no such range is 0.05 eV wide. Within that stretch it comes nearest at 3.10 eV, where ε is −7.3 + 19i across c and 4.7 + 12i along c."]}, "run_times": {"this_property": ["r²SCAN single point with independent-particle optics (9 atoms, 539 k-points, 99 bands, k·p interpolation between the k-points): 64 s on 4 vCPUs (AMD EPYC)."]}}